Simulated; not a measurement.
{"formula": "MoCr3N", "space_group": "Pm-3m", "property": "altermagnetism and spin splitting", "method": {"name": "r²SCAN", "program": "dft", "known_error": "Its classing of a given order agreed with a second analysis for all 137 antiferromagnets in our tests, so it is as sure as the calculated order and structure."}, "notes": ["In the calculated order, spins are opposed in half of the Cr–Cr pairs at 2.74 Å and in all at 3.87 Å. The real crystal's pattern can be another.", "The remaining notes are on the crystal's structure and ground state.", "r²SCAN can give a metal moments that are too large, or that the real one lacks, and can choose the wrong order."], "structure": {"cell": {"a": 3.872}, "sites": [["Mo", "1a", 0, 0, 0], ["Cr", "3c", 0, 0.5, 0.5], ["N", "1b", 0.5, 0.5, 0.5]], "relaxed_in": "r²SCAN", "starting_structure": "a calculated one from the Alexandria database"}, "values": {"is_altermagnet": false, "largest_spin_moment_within_a_sphere_μB": 1.47}, "ground_state": {"method": "r²SCAN", "program": "dft", "energy_above_hull_meV_per_atom": 319, "magnetic_order": "antiferromagnetic"}, "notes_on_the_results": {"notes": ["It isn't an altermagnet, since a translation takes one spin's atoms to the other's, which makes the two spins' bands the same at every k-point. None of the orders that were searched is one."]}}